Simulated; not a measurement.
{"formula": "Ca2MoO5", "space_group": "C2", "property": "phonon spectrum", "method": {"name": "harmonic phonons by finite displacements in r²SCAN", "program": "The DFT code for the forces and phonopy 4.13 for the dynamical matrices, with our own scripts for the force constants, their interpolation and the sums", "known_error": "In our tests of r²SCAN on insulators without moments, the highest optical frequency at Γ, without any longitudinal shift, was typically 1.3% from the measured one (91 crystals) and the entropy at 298 K 1.2% (62), with nine in ten within about 6 and 4%, but one soft polar mode was 30% too low. Those tests had phonopy's usual interpolation, and not this one, which hasn't been tested against measurement. It's least sure for the softest sound waves, which it can make too stiff or too soft, and so for the displacements, above all in layers, chains or molecules."}, "notes": ["The force constants are from frozen waves at 12 distinct wavevectors, on a superlattice that is at least 12 Å across.", "The LO–TO splitting is from Born charges and ε∞ found by perturbation theory with r²SCAN.", "The optical frequencies at Γ are without the shift of the longitudinal modes.", "The sums over the modes are given whether or not the crystal survives to each temperature, and leave out anharmonicity and thermal expansion.", "An instability between the calculated wavevectors could be missed, as could a weak one to a uniform strain.", "The Debye temperature is that of a Debye spectrum with the same mean frequency, and can lie far from the usual one, which rests on the sound waves.", "Wavevectors q are in the reciprocal axes of the conventional cell.", "The remaining notes are on the crystal's structure and ground state.", "In a wide-gap oxide of Ti, V, Nb, Ta, Mo or W, the gap in r²SCAN is typically 0 to 15% below the measured edge of absorption, by our tests."], "values": {"has_imaginary_modes": false, "highest_frequency_cm-1": 892, "optical_frequencies_at_gamma_cm-1": [164, 185, 194, 216, 220, 249, 254, 272, 295, 313, 326, 381, 390, 405, 425, 482, 579, 592, 623, 754, 818], "highest_longitudinal_frequency_at_gamma_cm-1": 869, "frequencies_at_zone_boundary_cm-1": {"q = (0, 0, 1/2)": [44, 76, 126, 145, 182, 182, 201, 233, 234, 251, 267, 312, 314, 321, 392, 403, 418, 431, 478, 582, 632, 762, 767, 823], "q = (1/2, 1/2, 0)": [66, 73, 102, 147, 175, 196, 216, 227, 250, 261, 266, 284, 291, 357, 382, 390, 433, 452, 488, 592, 606, 625, 775, 891], "q = (1, 0, 1/2)": [83, 106, 120, 122, 141, 162, 213, 230, 251, 264, 277, 300, 302, 323, 399, 407, 422, 428, 520, 584, 610, 756, 774, 817], "q = (1, 0, 0)": [83, 107, 120, 141, 165, 181, 189, 203, 228, 270, 291, 294, 303, 319, 398, 423, 425, 443, 478, 625, 651, 682, 767, 820], "q = (1/2, 1/2, 1/2)": [83, 101, 127, 139, 159, 193, 204, 223, 227, 264, 276, 287, 290, 358, 382, 393, 435, 442, 494, 591, 598, 705, 760, 890]}, "dispersion_cm-1": {"(ζ, 0, 0)": {"ζ = 0": [0, 0, 0, 164, 186, 194, 216, 230, 249, 261, 272, 295, 314, 344, 390, 405, 423, 436, 482, 592, 623, 739, 754, 818], "ζ = 1/4*": [27, 35, 54, 160, 182, 192, 210, 226, 254, 258, 273, 292, 316, 341, 394, 406, 423, 436, 481, 596, 625, 733, 757, 818], "ζ = 1/2*": [55, 65, 101, 147, 176, 184, 203, 215, 246, 263, 274, 294, 317, 329, 401, 408, 424, 439, 480, 607, 629, 717, 764, 819], "ζ = 3/4*": [77, 89, 129, 135, 169, 178, 200, 202, 233, 270, 278, 300, 312, 319, 400, 418, 426, 442, 478, 621, 640, 696, 767, 820], "ζ = 1": [83, 107, 120, 141, 165, 181, 189, 203, 228, 270, 291, 294, 303, 319, 398, 423, 425, 443, 478, 625, 651, 682, 767, 820]}, "(0, ζ, 0)": {"ζ = 0": [0, 0, 0, 174, 185, 194, 218, 219, 249, 254, 272, 299, 313, 326, 381, 390, 425, 473, 482, 579, 596, 623, 799, 869], "ζ = 1/4*": [46, 60, 87, 144, 171, 195, 225, 233, 242, 262, 266, 295, 306, 337, 377, 389, 447, 456, 482, 577, 597, 620, 788, 884], "ζ = 1/2*": [66, 99, 113, 115, 176, 189, 220, 221, 251, 265, 266, 278, 305, 355, 389, 393, 422, 460, 482, 592, 605, 622, 776, 891], "ζ = 3/4*": [74, 101, 112, 154, 171, 175, 204, 213, 233, 267, 280, 280, 306, 336, 388, 412, 414, 453, 480, 617, 632, 658, 770, 863], "ζ = 1": [83, 107, 120, 141, 165, 181, 189, 203, 228, 270, 291, 294, 303, 319, 398, 423, 425, 443, 478, 625, 651, 682, 767, 820]}, "(0, 0, ζ)": {"ζ = 0": [0, 0, 0, 164, 186, 194, 216, 220, 249, 272, 272, 295, 317, 335, 384, 405, 408, 429, 482, 592, 595, 754, 809, 818], "ζ = 1/8*": [17, 29, 53, 157, 186, 198, 208, 225, 242, 264, 282, 293, 318, 334, 385, 405, 410, 429, 481, 592, 600, 754, 803, 820], "ζ = 1/4*": [31, 54, 99, 145, 184, 193, 208, 223, 235, 257, 283, 296, 319, 330, 389, 404, 414, 429, 479, 589, 612, 756, 791, 822], "ζ = 3/8*": [41, 70, 126, 140, 183, 185, 203, 226, 234, 255, 273, 304, 319, 323, 391, 404, 417, 430, 478, 584, 626, 758, 777, 823], "ζ = 1/2": [44, 76, 126, 145, 182, 182, 201, 233, 234, 251, 267, 312, 314, 321, 392, 403, 418, 431, 478, 582, 632, 762, 767, 823]}}, "density_of_states": {"bin_width_cm-1": 50, "percent_of_modes": [1, 7, 8, 10, 11, 14, 6, 8, 8, 6, 0, 4, 5, 2, 2, 4, 1, 3]}, "mean_frequency_cm-1": 358, "mean_frequency_by_element_cm-1": {"Ca": 227, "Mo": 278, "O": 426}, "debye_temperature_of_the_mean_frequency_K": 686, "widest_gap_cm-1": 54, "branch_groups": [{"branches": 14, "range_cm-1": [0, 362], "kinetic_energy_percent": {"O": 45, "Ca": 40, "Mo": 15}}, {"branches": 5, "range_cm-1": [376, 520], "kinetic_energy_percent": {"O": 85}}, {"branches": 5, "range_cm-1": [574, 892], "kinetic_energy_percent": {"O": 89}}], "zero_point_energy_meV_per_atom": 66.5, "vibrational_free_energy_meV_per_atom": {"50 K": 66, "100 K": 65, "200 K": 56, "298 K": 39, "600 K": -49, "1000 K": -220}, "vibrational_entropy_J_per_K_mol_atoms": {"50 K": 1.3, "100 K": 4.9, "200 K": 12.9, "298 K": 19.8, "600 K": 34.8, "1000 K": 46.9}, "isochoric_heat_capacity_J_per_K_mol_atoms": {"50 K": 2.8, "100 K": 8.0, "200 K": 15.3, "298 K": 19.1, "600 K": 23.1, "1000 K": 24.2}, "isochoric_specific_heat_at_298_K_J_per_g_K": 0.597, "mean_on_site_force_constant_N_per_m": {"Ca": 141, "Mo": 723, "O": 216}, "rms_displacement_along_one_axis_at_298_K_Å": {"Ca": 0.088, "Mo": 0.079, "O": 0.104}, "rms_displacement_along_one_axis_at_0_K_Å": {"Ca": 0.048, "Mo": 0.035, "O": 0.061}, "rms_displacement_by_axis_at_298_K_Å": {"Ca": {"a": 0.091, "b": 0.094, "c": 0.081}, "Mo": {"a": 0.072, "b": 0.089, "c": 0.071}, "O": {"a": 0.094, "b": 0.118, "c": 0.097}}}, "structure": {"cell": {"a": 10.414, "b": 4.339, "c": 6.45, "beta": 124.41}, "sites": [["Ca", "4c", 0.1963, 0, 0.7431], ["Mo", "2a", 0, 0.0648, 0], ["O", "2a", 0, 0.4727, 0], ["O", "4c", 0.0454, 0.9758, 0.318], ["O", "4c", 0.2134, 0.9985, 0.1276]], "relaxed_in": "r²SCAN", "starting_structure": "a calculated one from the Alexandria database"}, "ground_state": {"method": "r²SCAN", "program": "dft", "energy_above_hull_meV_per_atom": 71, "magnetic_order": "none"}, "notes_on_the_results": {"notes": ["For the interpolation, each force constant, apart from the dipoles' part, which is summed by Ewald's method, is shared among its pair's periodic images, with weights that fall as the seventh power of their distance, and the shares are then adjusted to meet Born and Huang's conditions of rotational invariance and zero stress. That leaves the modes at the superlattice's own wavevectors as they were calculated.", "The zone's boundary is listed only where a wave doubles the cell. The softest mode there has 39% of its kinetic energy on Mo, 32% on Ca and 30% on O, and moves the atoms mostly along b.", "The dispersion's lines are in the reciprocal axes of the conventional cell, and run from Γ up to the wave that doubles the primitive cell. A point with * is interpolated, which is least sure for the lowest branches, and can make a real mode imaginary, or an imaginary one real. At ζ = 0 the longitudinal modes have their shift for that direction."]}, "run_times": {"this_property": ["r²SCAN single point, 27 runs (8 atoms, 192 k-points): 17 to 39 s each on 4 vCPUs, summing to 11 min.", "r²SCAN single point, 64 runs (16 atoms, 96 k-points): 8 to 24 s each on 16 vCPUs, summing to 13 min.", "r²SCAN single point, 138 runs: from 6 s (16 atoms, 96 k-points) to 1.9 min (48 atoms, 32 k-points) on 16 vCPUs, summing to 55 min.", "r²SCAN DFPT permittivity and Born charges with their ground state (8 atoms, 72 k-points, further k-points of its own for the field's response): 6 s on 16 vCPUs (AMD EPYC).", "phonopy, phonon spectrum and thermal properties from given force constants (8 atoms): 4 s on 4 vCPUs (AMD EPYC).", "phonopy, phonon spectrum and thermal properties from given force constants (8 atoms): 19 s on 1 vCPU (Intel Xeon).", "phonopy, phonon density of states from given force constants (8 atoms): 9 s on 1 vCPU (Intel Xeon).", "phonopy, phonon dispersion from given force constants (8 atoms): 1 s on 1 vCPU (Intel Xeon).", "Together these used 19 vCPU-hours."]}}